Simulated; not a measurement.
{"formula": "CoSnF6", "space_group": "R-3", "property": "band gap and magnetic moments under pressure", "method": {"name": "r²SCAN+U (U = 2.3 eV on Co), from cells of slightly less and more volume with the shape and atoms relaxed, at 0 K", "program": "dft", "known_error": "In our tests of r²SCAN on nine mostly stiff crystals without moments, the gap's dE/d ln V was on average 1.0 eV from the measured one and its dE/dP 7 meV per GPa, though a soft crystal's error per GPa can be many times that, and those tests say nothing of a magnet's slopes."}, "notes": ["The slopes leave out spin–orbit coupling, which can change them.", "The remaining notes are on the crystal's structure and ground state.", "In our tests on five chlorides and bromides, the gap in r²SCAN with a U was up to 1.5 eV too narrow. We have tested no fluoride, whose gap may be several eV too narrow.", "r²SCAN+U can choose the wrong magnetic order, or give one to a crystal that really has none."], "caution": "Some of these results are doubtful; see the notes after them.", "structure": {"cell": {"a": 5.183, "c": 13.849}, "sites": [["Co", "3a", 0, 0, 0], ["Sn", "3b", 0, 0, 0.5], ["F", "18f", 0.0066, 0.3738, 0.2489]], "relaxed_in": "r²SCAN+U (U = 2.3 eV on Co)", "starting_structure": "a calculated one from the Materials Project"}, "values": {"gap_slope_with_pressure_meV_per_GPa": -8.7, "gap_slope_with_log_volume_eV": 0.18, "least_direct_gap_slope_with_log_volume_eV": 0.43, "log_moment_slope_with_log_volume": -0.01, "hydrostatic_bulk_modulus_GPa": 21.2}, "ground_state": {"method": "r²SCAN+U", "program": "dft", "energy_above_hull_meV_per_atom": 0, "band_gap_eV": 3.33, "band_gap_with_spin_orbit_eV": 3.33, "magnetic_order": "antiferromagnetic"}, "notes_on_the_results": {"notes": ["With 2% less and more volume (steps of 0.02 in ln V), and the shape and atoms relaxed, in the same magnetic order, the pressure changes by +0.46 and −0.39 GPa, which is a bulk modulus of 21.2 GPa. Each 1% of volume changes a by 0.54% and c by −0.08%.", "The r²SCAN+U gap changes by −4 meV when squeezed and by +3 meV when stretched, so dE/d ln V is 0.18 eV and dE/dP is −8.7 meV per GPa.", "The least direct gap changes by −9 meV when squeezed and by +8 meV when stretched, so its dE/d ln V is 0.43 eV and its dE/dP is −20.5 meV per GPa.", "The integral of the spin density's size, which is 0.38 μB per atom, changes by +0.03% when squeezed and by −0.03% when stretched, so d ln m/d ln V is −0.01.", "A slope of under 1 eV in the volume is within the method's error, so even its sign is unsure."]}, "run_times": {"this_property": ["r²SCAN+U relaxation in a fixed cell, 5 runs (16 atoms, 196 k-points, spin-polarised): from 14 s (1 step) to 17 s (4 steps) on 16 vCPUs (AMD EPYC), summing to 78 s.", "r²SCAN+U single point with band energies, 3 runs (16 atoms, 196 k-points, spin-polarised): from 9 s (bands at 33 k-points) to 9 s (bands at 27 k-points) on 16 vCPUs (AMD EPYC), summing to 27 s.", "Together these used 28 vCPU-minutes."]}}